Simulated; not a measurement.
{"material": "amorphous Nd₀.₆Ca₀.₄O₁.₃ on monolayer MoS₂", "family": "amorphous insulators on monolayer channels", "design": {"channel": "MoS2", "host": "Nd", "guest": "Ca", "share": 0.4, "nitrogen": 0}, "what": "one cell of amorphous Nd₀.₆Ca₀.₄O₁.₃", "formula": "Ca17Nd26O56", "method": "Quenched from the melt with the learned potential PET-MAD, which also gave the vibrations, and relaxed with its cell in r²SCAN (our DFT code). The gap with vibrations is from one snapshot, so its difference from the gap at rest is noisy. A gap is at Γ. It passes over one filled level for every 20 anions, and up to as many empty ones that are spread over fewer than ten atoms. The optical permittivity is from r²SCAN in VASP.", "check_against_measurements": {"summary": "This method failed its check, against 20 barriers for holes by photoemission on MoS₂ and WS₂ of one or more layers. A change of insulator was 1.31 eV off (root mean square), where 0.5 was allowed and predicting no change gives 1.28. The values were 1.0 eV off, and the worst, one each of TiO₂ and ZnO, 2.5 eV. Three changes of channel on silica were 0.95 eV off, against 0.57. Six conduction edges by internal photoemission were from 0.4 eV too low to 1.4 eV too high. These figures are from before hydrogen was tethered to the anions in the melt. The channel's gap, which the barrier for electrons subtracts, is unchecked, as are the density, the permittivity and the bonds.", "properties": {}}, "known_limit": "Where our DFT code holds a lanthanide's 4f shell in the core, it uses pslibrary's PAW files with an added f projector. That projector was set by agreement with VASP, so a repeat in VASP isn't wholly independent.", "caveats": ["The learned potential treated Nd as La. DFT has Nd with its 4f shell in the core, so the edges leave out any 4f levels.", "By our own rule, a cell is partly crystallised if its cations' strongest Bragg peak is over half a perfect crystal's. Glassy ones have 0.15 to 0.4 of it, and some lie between.", "The hybrid's gaps of these glasses can miss those of real films by about 2 eV either way. Silica's is 9.9 eV against a measured 8.9 (Afanas'ev and Stesmans, 2000)."], "quench_ps": 13.8, "partly_crystallised": false, "density_g_cm3": 5.172, "optical_permittivity_zz": 3.671, "gap_ev": {"r2scan": 3.551, "hse06": 4.484, "dielectric_dependent_pbe0": 5.404, "dielectric_dependent_pbe0_with_vibrations": 5.101}, "cations": {"Ca": {"anions_around": 5.0, "median_bond_angstrom": 2.315}, "Nd": {"anions_around": 5.923, "median_bond_angstrom": 2.374}}, "largest_force_left_ev_angstrom": 0.026, "structure_from_learned_potential": {"lattice_angstrom": [[12.101, 0.0, 0.0], [0.0, 12.101, 0.0], [0.0, 0.0, 12.101]], "sites_fractional": [["Nd", 0.8962, 0.16, 0.504], ["Nd", 0.1647, 0.368, 0.7688], ["O", 0.9397, 0.8019, 0.3959], ["Ca", 0.2367, 0.9151, 0.2187], ["Ca", 0.9931, 0.5137, 0.0445], ["O", 0.9701, 0.0185, 0.6194], ["Nd", 0.8448, 0.7533, 0.0178], ["Ca", 0.0582, 0.1232, 0.7493], ["O", 0.2897, 0.2676, 0.3905], ["O", 0.9052, 0.1432, 0.1107], ["Nd", 0.1942, 0.7316, 0.0005], ["O", 0.4324, 0.0399, 0.8002], ["Nd", 0.8031, 0.2512, 0.2273], ["Ca", 0.3603, 0.3737, 0.529], ["O", 0.8033, 0.3426, 0.4224], ["O", 0.5278, 0.261, 0.1974], ["O", 0.3032, 0.4815, 0.6696], ["Nd", 0.8408, 0.927, 0.7417], ["O", 0.311, 0.5892, 0.9288], ["O", 0.575, 0.5202, 0.9236], ["Ca", 0.3268, 0.6396, 0.2706], ["Nd", 0.6484, 0.3222, 0.5548], ["Nd", 0.7867, 0.7356, 0.4963], ["O", 0.1967, 0.7812, 0.3796], ["O", 0.6885, 0.2258, 0.9223], ["O", 0.2139, 0.3172, 0.1801], ["O", 0.5806, 0.6585, 0.6705], ["O", 0.8531, 0.9237, 0.0808], ["Ca", 0.9853, 0.6581, 0.7691], ["O", 0.9579, 0.3709, 0.1966], ["Nd", 0.8285, 0.5068, 0.3105], ["O", 0.521, 0.4339, 0.4629], ["Ca", 0.6122, 0.1389, 0.77], ["O", 0.0785, 0.842, 0.1456], ["Ca", 0.3043, 0.0889, 0.9413], ["Nd", 0.5537, 0.327, 0.0169], ["Nd", 0.378, 0.1082, 0.6423], ["Nd", 0.2004, 0.6128, 0.5663], ["O", 0.3507, 0.7286, 0.6116], ["Ca", 0.5383, 0.4309, 0.2788], ["O", 0.9817, 0.2933, 0.7194], ["O", 0.4615, 0.7301, 0.365], ["Nd", 0.0768, 0.2426, 0.0719], ["Nd", 0.7196, 0.5769, 0.7715], ["Ca", 0.5156, 0.6157, 0.4999], ["Nd", 0.1775, 0.1379, 0.4627], ["O", 0.2358, 0.9687, 0.5861], ["O", 0.2694, 0.5166, 0.4145], ["O", 0.0218, 0.0384, 0.3899], ["O", 0.0456, 0.2864, 0.4629], ["O", 0.9986, 0.5416, 0.4051], ["O", 0.757, 0.4022, 0.6891], ["O", 0.0734, 0.5126, 0.683], ["O", 0.7243, 0.1411, 0.6046], ["O", 0.7187, 0.8727, 0.6035], ["O", 0.8418, 0.4928, 0.9209], ["Nd", 0.3516, 0.1855, 0.2235], ["Ca", 0.7788, 0.0645, 0.9794], ["O", 0.8184, 0.748, 0.8264], ["O", 0.1875, 0.9079, 0.9054], ["Nd", 0.3674, 0.8665, 0.4607], ["O", 0.6826, 0.9779, 0.8308], ["O", 0.6575, 0.7095, 0.0842], ["O", 0.4969, 0.9643, 0.5692], ["Nd", 0.9335, 0.4349, 0.5817], ["Nd", 0.5529, 0.8595, 0.7298], ["Nd", 0.0492, 0.9864, 0.0088], ["O", 0.3155, 0.0276, 0.347], ["O", 0.0189, 0.6799, 0.9537], ["Nd", 0.2877, 0.4457, 0.0509], ["O", 0.8852, 0.6219, 0.1647], ["O", 0.7184, 0.8712, 0.3535], ["O", 0.2124, 0.0729, 0.1137], ["O", 0.4972, 0.2528, 0.6464], ["O", 0.1021, 0.7655, 0.6695], ["O", 0.383, 0.2614, 0.0018], ["O", 0.7013, 0.4157, 0.1825], ["Ca", 0.8378, 0.3244, 0.8376], ["Nd", 0.1312, 0.4045, 0.3323], ["O", 0.3376, 0.7741, 0.1293], ["O", 0.14, 0.1642, 0.9067], ["Nd", 0.4772, 0.6837, 0.0148], ["O", 0.7855, 0.103, 0.3553], ["Ca", 0.6169, 0.748, 0.2663], ["O", 0.2153, 0.2168, 0.6488], ["Ca", 0.2617, 0.8481, 0.7412], ["Ca", 0.4137, 0.601, 0.7635], ["Nd", 0.068, 0.8836, 0.5193], ["Ca", 0.6609, 0.002, 0.4815], ["O", 0.856, 0.6101, 0.6284], ["O", 0.9271, 0.0426, 0.8686], ["O", 0.4299, 0.774, 0.8466], ["O", 0.164, 0.5751, 0.162], ["Ca", 0.7175, 0.5352, 0.0495], ["O", 0.6829, 0.6158, 0.3841], ["O", 0.4376, 0.5269, 0.1537], ["Nd", 0.8774, 0.9531, 0.2753], ["Nd", 0.0506, 0.695, 0.2734], ["O", 0.1157, 0.3988, 0.9622]]}, "structure_after_r2scan": {"lattice_angstrom": [[12.025, 0.233, 0.444], [0.233, 12.073, 0.259], [0.444, 0.259, 11.807]], "sites_fractional": [["Nd", 0.8996, 0.1584, 0.4906], ["Nd", 0.1618, 0.3624, 0.7705], ["O", 0.9423, 0.8052, 0.4082], ["Ca", 0.2177, 0.9204, 0.225], ["Ca", 0.9864, 0.5132, 0.0461], ["O", 0.9747, 0.0237, 0.6155], ["Nd", 0.8408, 0.7539, 0.0208], ["Ca", 0.0547, 0.1247, 0.7435], ["O", 0.3063, 0.2627, 0.3878], ["O", 0.9127, 0.1429, 0.1001], ["Nd", 0.1857, 0.7409, 0.0073], ["O", 0.4354, 0.0326, 0.7939], ["Nd", 0.8017, 0.2515, 0.2203], ["Ca", 0.3637, 0.3655, 0.5366], ["O", 0.8068, 0.3349, 0.4285], ["O", 0.527, 0.247, 0.1864], ["O", 0.3107, 0.4792, 0.6811], ["Nd", 0.8406, 0.9299, 0.7406], ["O", 0.3071, 0.6046, 0.9339], ["O", 0.5704, 0.5207, 0.9165], ["Ca", 0.3259, 0.6413, 0.2754], ["Nd", 0.6557, 0.3296, 0.5653], ["Nd", 0.7812, 0.7377, 0.5054], ["O", 0.1987, 0.7725, 0.3877], ["O", 0.6817, 0.2272, 0.9208], ["O", 0.2112, 0.315, 0.1851], ["O", 0.6011, 0.6731, 0.6565], ["O", 0.8471, 0.9228, 0.0857], ["Ca", 0.9861, 0.6532, 0.7717], ["O", 0.9488, 0.3676, 0.1896], ["Nd", 0.8219, 0.4994, 0.3135], ["O", 0.5274, 0.4332, 0.466], ["Ca", 0.6064, 0.1406, 0.7724], ["O", 0.0643, 0.8473, 0.1543], ["Ca", 0.2961, 0.0828, 0.9347], ["Nd", 0.5426, 0.3305, 0.0088], ["Nd", 0.3839, 0.1016, 0.6332], ["Nd", 0.2119, 0.6125, 0.5738], ["O", 0.3568, 0.725, 0.6098], ["Ca", 0.5177, 0.4071, 0.2817], ["O", 0.9834, 0.2991, 0.7279], ["O", 0.4659, 0.7271, 0.3543], ["Nd", 0.0826, 0.2439, 0.0784], ["Nd", 0.7225, 0.5861, 0.7743], ["Ca", 0.5239, 0.6155, 0.4983], ["Nd", 0.1836, 0.1352, 0.462], ["O", 0.2371, 0.9711, 0.5796], ["O", 0.2689, 0.5102, 0.4185], ["O", 0.0408, 0.0358, 0.378], ["O", 0.0484, 0.2823, 0.4661], ["O", 0.989, 0.5324, 0.3998], ["O", 0.7563, 0.4105, 0.6941], ["O", 0.0771, 0.5092, 0.6772], ["O", 0.7274, 0.147, 0.6034], ["O", 0.7263, 0.8876, 0.6047], ["O", 0.8389, 0.4988, 0.9253], ["Nd", 0.3491, 0.1798, 0.2125], ["Ca", 0.7674, 0.0618, 0.9818], ["O", 0.8182, 0.7515, 0.8262], ["O", 0.1868, 0.9106, 0.9051], ["Nd", 0.3725, 0.8649, 0.4538], ["O", 0.6782, 0.9794, 0.8368], ["O", 0.6519, 0.7077, 0.0782], ["O", 0.4962, 0.9569, 0.5563], ["Nd", 0.9378, 0.4356, 0.5858], ["Nd", 0.5591, 0.8692, 0.7293], ["Nd", 0.0363, 0.9952, 0.0065], ["O", 0.3175, 0.0219, 0.3378], ["O", 0.0176, 0.6823, 0.9563], ["Nd", 0.2809, 0.4518, 0.051], ["O", 0.8866, 0.6314, 0.1763], ["O", 0.7232, 0.8757, 0.3518], ["O", 0.2067, 0.079, 0.1127], ["O", 0.4963, 0.244, 0.6393], ["O", 0.1056, 0.7642, 0.6692], ["O", 0.3754, 0.2662, 0.9956], ["O", 0.6939, 0.4153, 0.1982], ["Ca", 0.8338, 0.3273, 0.8464], ["Nd", 0.1407, 0.4066, 0.3389], ["O", 0.3254, 0.7752, 0.1292], ["O", 0.1292, 0.163, 0.9041], ["Nd", 0.469, 0.6853, 0.0188], ["O", 0.7952, 0.1038, 0.3491], ["Ca", 0.6328, 0.7536, 0.2649], ["O", 0.223, 0.2151, 0.645], ["Ca", 0.2568, 0.8464, 0.7348], ["Ca", 0.4205, 0.6028, 0.7666], ["Nd", 0.0715, 0.8825, 0.5143], ["Ca", 0.6653, 0.0105, 0.4751], ["O", 0.8645, 0.6129, 0.6308], ["O", 0.9209, 0.0384, 0.8658], ["O", 0.4429, 0.7697, 0.8476], ["O", 0.1645, 0.5697, 0.1739], ["Ca", 0.6981, 0.5313, 0.0527], ["O", 0.6938, 0.6243, 0.3931], ["O", 0.4351, 0.514, 0.1459], ["Nd", 0.8875, 0.9495, 0.2741], ["Nd", 0.0417, 0.6886, 0.2816], ["O", 0.1212, 0.4018, 0.9622]]}, "run_times": ["r²SCAN and HSE06 on the channel in our DFT code, 2 runs (3 to 12 atoms): 8 to 30 s each on 16 vCPUs (AMD EPYC, Intel Xeon).", "melt, quench and vibrations of the glass with PET-MAD, 6 runs (99 atoms): 1,667 to 2,069 s each on 4 vCPUs (AMD EPYC).", "r²SCAN relaxation of the glass in our DFT code, 6 runs (99 atoms): 126 to 979 s each on 16 vCPUs (AMD EPYC, Intel Xeon).", "levels of the glass in our DFT code, once with HSE06 and twice with dielectric-dependent PBE0, 6 runs (99 atoms): 242 to 639 s each on 16 vCPUs (AMD EPYC, Intel Xeon).", "melt and quench of the film with PET-MAD, 16 runs (120 atoms): 1,311 to 1,998 s each on 4 vCPUs (AMD EPYC).", "relaxation of the sheet on the film with PET-MAD and D3, 16 runs (156 atoms): 335 to 581 s each on 4 vCPUs (AMD EPYC).", "r²SCAN+rVV10 relaxation of the stack in our DFT code, 16 runs (156 atoms): 84 to 249 s each on 16 vCPUs (AMD EPYC, Intel Xeon)."]}